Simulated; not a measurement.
{"formula": "TeSe3O", "space_group": "P1", "property": "Bader charges", "method": {"name": "r²SCAN+rVV10, with Bader's analysis of the density", "program": "our DFT code", "known_error": "In our tests on over 100 crystals, our DFT code's and VASP's mean charges of an element differed by 0.01 e in the median, and by about 0.3 e at most, in perchlorates, where our DFT code's match a calculation with all the electrons."}, "notes": ["Sites are numbered by element in the order of the structure's list, and are given only where an element's atoms differ by 0.05 e or more.", "A Bader charge is not an oxidation state: in a salt it's usually smaller, and in an alloy it also counts how the atoms share the space.", "Our own script averages the atoms' charges, and gives any maximum of the density on a bond between two like atoms of a non-metal or metalloid to those atoms.", "The values leave out spin–orbit coupling.", "The remaining notes are on the crystal's structure and ground state.", "The gap in r²SCAN+rVV10 is typically 20 to 30% too narrow, by our tests."], "caution": "The crystal's structure or ground state is in some doubt; see the notes after the results.", "structure": {"cell": {"a": 4.244, "b": 8.382, "c": 8.021, "alpha": 80.02, "beta": 84.12, "gamma": 76.17}, "sites": [["Te", "1a", 0, 0, 0], ["Te", "1a", 0.4194, 0.1276, 0.6129], ["Se", "1a", 0.1905, 0.6781, 0.0562], ["Se", "1a", 0.1379, 0.7744, 0.5102], ["Se", "1a", 0.2838, 0.3642, 0.8166], ["Se", "1a", 0.4877, 0.6732, 0.2886], ["Se", "1a", 0.8934, 0.5628, 0.6702], ["Se", "1a", 1.0449, 0.2538, 0.3942], ["O", "1a", 0.0837, 1.0224, 0.7573], ["O", "1a", 0.5671, 0.0151, 0.9612]], "relaxed_in": "r²SCAN+rVV10", "starting_structure": "a calculated one from the Alexandria database"}, "values": {"mean_charges_e": {"Te": 1.6, "Se": -0.14, "O": -1.19}, "charges_of_unlike_sites_e": {"Te1": 1.94, "Te2": 1.26, "Se1": -0.2, "Se2": -0.04, "Se3": -0.16, "Se4": 0.04, "Se5": 0.04, "Se6": -0.51}, "mean_basin_volumes_Å3": {"Te": 24.3, "Se": 31.6, "O": 15.3}}, "ground_state": {"method": "r²SCAN+rVV10", "program": "our DFT code", "energy_above_hull_meV_per_atom": 134, "magnetic_order": "none"}, "notes_on_the_results": {"notes": ["The remaining notes are on the crystal's structure and ground state.", "The crystal's relaxation moved far from the starting structure."]}, "run_times": {"this_property": ["Our DFT code, r²SCAN+rVV10 single point with Bader charges (10 atoms, 144 k-points): 38 s on 16 vCPUs (AMD EPYC)."]}}